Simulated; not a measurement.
{"formula": "Tl2MoO4", "space_group": "P-3m1", "property": "spin–orbit splittings at the band edges", "method": {"name": "r²SCAN with spin–orbit coupling", "program": "dft", "known_error": "In our tests on 11 semiconductors with no atom heavier than tellurium, r²SCAN's split-off energies were typically 5% under the measured ones (in Carrier and Wei, arXiv:cond-mat/0403409), while its gaps are usually too narrow, and its spin splittings have had only one test against measurement (Sakano et al., arXiv:1205.3005)."}, "notes": ["The bands, and so the gap, were made self-consistent with spin–orbit coupling, with no atom moved.", "The crystal has an inversion, which with time reversal keeps every level twofold, so no band's spins are split.", "The remaining notes are on the crystal's structure and ground state.", "A real form can lie above another if it is made at high pressure or temperature. DFT can also misrank two forms, as r²SCAN puts rutile above anatase, and hcp Co above bcc.", "In a wide-gap oxide of Ti, V, Nb, Ta, Mo or W, the gap in r²SCAN is typically 0 to 15% below the measured edge of absorption, by our tests.", "With spin–orbit coupling a gap in r²SCAN is usually too narrow, so it needn't be nearer the real one than the gap without."], "structure": {"cell": {"a": 6.191, "c": 8.336}, "sites": [["Tl", "1a", 0, 0, 0], ["Tl", "1b", 0, 0, 0.5], ["Tl", "2d", "1/3", "2/3", 0.1821], ["Mo", "2d", "1/3", "2/3", 0.6832], ["O", "2d", "1/3", "2/3", 0.4702], ["O", "6i", 0.1786, 0.8214, 0.7566]], "relaxed_in": "r²SCAN", "starting_structure": "a calculated one from the Materials Project"}, "values": {"r²SCAN_gap_without_the_coupling_eV": 3.43, "r²SCAN_gap_with_the_coupling_eV": 3.26, "valence_top_at": "Γ", "conduction_bottom_at": "L", "valence_spin_splitting_meV": 0, "valence_spin_splitting_coefficient_α_eV_Å": 0, "conduction_spin_splitting_meV": 0, "conduction_spin_splitting_coefficient_α_eV_Å": 0}, "ground_state": {"method": "r²SCAN", "program": "dft", "energy_above_hull_meV_per_atom": 9, "magnetic_order": "none"}, "notes_on_the_results": {"notes": ["Without the coupling, neither edge is a threefold level that lies clear of the other bands, so no split-off energy is given.", "The remaining notes are on the crystal's structure and ground state.", "The crystal lies 9 meV per atom above another structure of this formula, a measured one (COD 2103606) in space group C2."]}, "run_times": {"this_property": ["r²SCAN+SOC single point with band energies (14 atoms, 36 k-points, with a search for the band edges over many further k-points): 13 s on 16 vCPUs (AMD EPYC)."]}}